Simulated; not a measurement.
{"subject": "Diffusion of one Cu adatom on Ru(0001) with a quarter monolayer of C", "series": ["Adatoms on Ru(0001) with a quarter monolayer of C, in which the adatom changes", "Cu adatoms on Ru(0001), with a quarter monolayer of an adsorbate, in which the adsorbate changes"], "substrate": "The cell has Ru₆₄C₄ and one adatom, in 10.79 × 10.79 Å at 60°, and is 23.2 Å high. It was cut from the hcp crystal (a = 2.697 Å in r²SCAN+rVV10, and r²SCAN+rVV10's c/a of 1.577), with close-packed rows along x, and its lowest 32 atoms are held. The added element's arrangement is a chosen model, p(2×2) and begun in the hcp hollows, and wasn't compared with others, such as mixed, clustered or misfitted ones. The clean slab was relaxed in each semilocal method, also from one random shake, which found nothing lower by over 0.02 eV. No other reconstruction was tried, whatever the real face does.", "method": {"r²SCAN+rVV10": "Plane-wave PAW in the DFT code, with a cutoff of 450 eV (the middle of a smooth one), 3 × 3 k-points centred on Γ, Gaussian smearing of 0.15 eV extrapolated to zero, and a dipole correction. Sites and saddles were run without spin, unless a test of each found a lower magnetic state. Each site and saddle is converged to 0.03 eV/Å on DFT's own forces, and each saddle's DFT curvature along its path is negative or nearly zero, unless a doubt says otherwise. Forces had an SCF tolerance of 1e-6 eV an atom, which is looser than the default. Each energy had the default, and the program's search for lower electronic states.", "PBEsol": "Converged in the same way at its own lattice constant (-0.2%), with a cutoff of 420 eV. Its points began at r²SCAN+rVV10's, and it had no search of its own for other sites or paths.", "RPBE": "Converged in the same way at its own lattice constant (+1.4%), with a cutoff of 420 eV. Its points began at r²SCAN+rVV10's, and it had no search of its own for other sites or paths.", "search": "The learned potential PET-MAD-S v1.6.0, corrected to this case's 17 r²SCAN+rVV10 points, proposed the structures. From 10 unlike places it found 3 sites and traced 5 paths between sites. Exchange with the surface's atoms isn't covered. Every energy here is DFT's, but which sites a saddle joins, and the stability of each point in other directions, rest on that corrected potential.", "left_out": "The energies have no zero-point or thermal part, and no spin–orbit coupling. The cell is neutral, and the surface has no defects but those named."}, "known_errors": ["No measurement on a strained, capped, alloyed or partly covered metal was compared. Against 87 measured barriers on flat faces, mostly of metals, r²SCAN+rVV10's median error is 26% (0.08 eV), more often too high than too low, which misses our mark of 20%. Between cases that share an adatom or a substrate and differ by over 0.1 eV, it has the right order in 169 of 186 pairs, with a mean error of 47% of the mean difference. The measurements have errors too, and those of different laboratories sometimes differ severalfold. On the 67 that all three have, the median errors are 25% in r²SCAN+rVV10, 26% in PBEsol and 19% in RPBE.", "Against 26 measured adsorption energies of metal atoms, nearly all on metals, r²SCAN+rVV10's median error is 26% (0.53 eV; always guessing the measured median gives 15%), and it binds too strongly in 21. That misses our mark of 10%.", "A harder search from other starts, begun on another potential, was made for 24 random cases of this sort. It changed none of 31 barriers by over 0.03 eV, and 2 more had a value in only one of the searches. Rearranged structures are only met by chance, and it met one over 0.1 eV below the usual search's lowest in 1 of those cases. In one its lowest site was 1.6 eV (20%) higher.", "In 15 random cases on flat metals, two more layers with a finer k-mesh and more vacuum changed barriers by a mean of 0.01 eV (2% of their mean size) and at most 0.03 eV, and adsorption energies by a mean of 0.04 eV (1% or less of their mean size) and at most 0.14 eV. In 1 case the larger cell gave no barrier. In one more the two cells' lowest sites were unlike structures, 2.8 eV apart.", "In 11 random cases on flat metals, a wider cell changed barriers by a mean of 0.01 eV (3% of their mean size) and at most 0.07 eV, and adsorption energies by a mean of 0.04 eV (1% of their mean size) and at most 0.11 eV. In one more the two cells' lowest sites were unlike structures, 1.1 eV apart."], "meanings": "An adsorption energy is from the clean slab and the free atom, and is negative where the atom binds. A barrier for hopping is the highest saddle on the lowest route that was found from the adatom's lowest site to a copy of it, less that site's energy. A structure counts as rearranged, and not as a site, if an atom of the slab has left its place, or if the adatom lies over 2 Å below where it would touch the slab from above (by covalent radii). The capping C isn't counted in that height, so a site may lie between the caps or under them. At a site the C may have moved to the next hollow, but not off the slab.", "energies_eV": {"barrier for hopping, in the easiest direction": {"r²SCAN+rVV10": 0.275, "PBEsol": 0.307, "RPBE": 0.207}, "adsorption energy": {"r²SCAN+rVV10": -3.546, "PBEsol": -3.535, "RPBE": -2.628}}, "agreement_between_methods": ["The barrier for hopping spans 0.100 eV among these 3 methods, or 38% of their mean size.", "The adsorption energy spans 0.918 eV among these 3 methods, or 28% of their mean size.", "They agree on the sign of each energy that more than one of them gives."], "rates_per_second": {"about": "At 25, 100, 250 and 400 °C, for crossing one copy of that saddle from the site that its barrier counts from, by transition-state theory with no tunnelling or recrossing. Every method takes r²SCAN+rVV10's prefactors, which treat the adatom alone, on a held slab, as a quantum harmonic oscillator. The prefactors haven't been checked against measurements, and an error of 0.1 eV in a barrier changes a rate 49-fold at 25 °C and 5.6-fold at 400 °C.", "hopping, in the easiest direction": {"prefactor": "2.9e12, 2.8e12, 2.8e12, 2.8e12 (from vibrations of 1.9, 4.0 and 6.6 THz at the site, and 3.0 and 6.1 THz across the saddle)", "r²SCAN+rVV10": "6.4e7, 5.5e8, 6.3e9, 2.5e10", "PBEsol": "1.9e7, 2.0e8, 3.1e9, 1.4e10", "RPBE": "9.1e8, 4.6e9, 2.9e10, 8.0e10", "fastest_over_slowest": "49, 22, 9.2, 5.6"}}, "routes_in_r²SCAN+rVV10": {"barrier for hopping, in the easiest direction": "Routes of this height span the whole plane. On the corrected potential one of them has 4 moves, of 1.5, 1.5, 1.5 and 1.5 Å, and advances by (-2.7, -4.7) Å."}, "sites_and_saddles_in_r²SCAN+rVV10": {"lowest site": {"place": "an fcc hollow (above no atom of the second layer)", "nearest_neighbours_A": "1 C at 1.93, 1 Ru at 2.53, 2 Ru at 2.61", "height_over_the_clean_slab's_outermost_atom_A": 0.97, "most_displaced_atom_of_the_slab": "C, by 0.09 Å", "adatom's_Bader_charge_e": 0.36, "adatom's_Hirshfeld_moment_muB": 0.01, "cell's_moment_muB": 2.04, "change_in_the_work_function_eV": -0.54, "atoms_around_the_adatom_A": "Cu 0.00 0.00 0.00; C 0.00 1.71 -0.88; Ru 0.00 -1.44 -2.08; Ru -1.41 0.88 -2.00; Ru 1.41 0.88 -2.00; Ru -2.69 -1.36 -1.97; Ru 2.69 -1.36 -1.97; Ru 0.00 3.30 -1.98; C 2.70 -3.00 -0.96; C -2.70 -3.00 -0.96"}, "saddle of the hop": {"energy_over_the_lowest_site_eV": 0.275, "place": "0.2 Å from a bridge", "nearest_neighbours_A": "2 Ru at 2.43", "height_over_the_clean_slab's_outermost_atom_A": 0.99, "most_displaced_atom_of_the_slab": "Ru, by 0.04 Å", "adatom's_Bader_charge_e": 0.25, "adatom's_Hirshfeld_moment_muB": 0.0, "cell's_moment_muB": 1.95, "change_in_the_work_function_eV": -0.61, "adatom's_rough_share_of_the_motion_along_the_path": 0.99, "atoms_around_the_adatom_A": "Cu 0.00 0.00 0.00; Ru 1.32 -0.18 -2.04; Ru -1.32 -0.18 -2.04; C 2.72 0.64 -0.97; C -2.72 0.64 -0.97; Ru 0.00 2.18 -2.08; Ru 0.00 -2.42 -2.00; Ru 2.70 2.25 -2.01; Ru -2.70 2.25 -2.01; C 0.00 -4.05 -0.98; Ru 0.00 0.62 -4.12"}}, "clean_surface": {"work_function_eV": {"r²SCAN+rVV10": 5.55, "PBEsol": 5.54, "RPBE": 5.29}, "top_layer's_d_band_centre_from_the_Fermi_level_eV": {"r²SCAN+rVV10": {"Ru": -1.65}}}, "free_atom": {"moment_muB": {"r²SCAN+rVV10": 1.0, "PBEsol": 1.0, "RPBE": 1.0}}, "run_times": ["r²SCAN+rVV10 relaxation of a bulk metal in the DFT code (2 atoms): 12 s on 8 vCPUs (AMD EPYC).", "r²SCAN+rVV10 relaxation of a clean slab (68 atoms): 675 s on 16 vCPUs (AMD EPYC).", "search for sites and paths on the learned potential PET-MAD-S v1.6.0 (69 atoms): 79 s on 8 vCPUs (Intel Xeon).", "r²SCAN+rVV10 single points that steer the search in the DFT code, 3 runs (69 atoms): 115 to 262 s each on 16 vCPUs (AMD EPYC, Intel Xeon).", "search for sites and paths on the learned potential PET-MAD-S v1.6.0, corrected to the DFT points so far, 2 runs (69 atoms): 188 to 265 s each on 8 vCPUs (AMD EPYC).", "r²SCAN+rVV10 points that settle a minimum, and its search for lower states, in the DFT code (69 atoms): 2,198 s on 16 vCPUs (Intel Xeon).", "r²SCAN+rVV10 points that settle a saddle, and its search for lower states, in the DFT code, 2 runs (69 atoms): 904 to 1,263 s each on 16 vCPUs (AMD EPYC, Intel Xeon).", "r²SCAN+rVV10 single point of a clean slab, with the search for lower states, in the DFT code (68 atoms): 633 s on 16 vCPUs (AMD EPYC).", "r²SCAN+rVV10 states of a free atom in the DFT code (1 atoms): 31 s on 8 vCPUs (AMD EPYC).", "r²SCAN+rVV10 single points for the adatom's vibrations in the DFT code, 2 runs (69 atoms): 422 to 992 s each on 16 vCPUs (AMD EPYC, Intel Xeon 6975P-C).", "PBEsol relaxation of a bulk metal in the DFT code (2 atoms): 8 s on 8 vCPUs (AMD EPYC).", "PBEsol relaxation of a clean slab, 2 runs (68 atoms): 26 to 266 s each on 16 vCPUs (AMD EPYC).", "PBEsol single point of a clean slab, with the search for lower states, in the DFT code (68 atoms): 239 s on 16 vCPUs (AMD EPYC).", "PBEsol states of a free atom in the DFT code (1 atoms): 11 s on 8 vCPUs (AMD EPYC).", "PBEsol points that settle a minimum, and its search for lower states, in the DFT code (69 atoms): 546 s on 16 vCPUs (AMD EPYC).", "PBEsol points that settle a saddle, and its search for lower states, in the DFT code, 2 runs (69 atoms): 280 to 503 s each on 16 vCPUs (AMD EPYC, Intel Xeon).", "RPBE relaxation of a bulk metal in the DFT code (2 atoms): 8 s on 8 vCPUs (AMD EPYC).", "RPBE relaxation of a clean slab, 2 runs (68 atoms): 34 to 379 s each on 16 vCPUs (AMD EPYC).", "RPBE single point of a clean slab, with the search for lower states, in the DFT code (68 atoms): 320 s on 16 vCPUs (AMD EPYC).", "RPBE states of a free atom in the DFT code (1 atoms): 11 s on 8 vCPUs (AMD EPYC).", "RPBE points that settle a minimum, and its search for lower states, in the DFT code (69 atoms): 267 s on 16 vCPUs (AMD EPYC).", "RPBE points that settle a saddle, and its search for lower states, in the DFT code, 2 runs (69 atoms): 450 to 477 s each on 16 vCPUs (AMD EPYC, Intel Xeon)."]}